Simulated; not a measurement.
{"formula": "Bi4V2O11", "space_group": "P-1", "property": "point defect", "of": {"defect": "Eu on Bi's site", "site": ["Bi", "2i", 0.2508, 0.4685, 0.6642]}, "method": {"name": "r²SCAN supercell at one k-point, searched from several starting structures in PBEsol, corrected for its size, and set against HSE06's band edges", "program": "VASP 6.6.1, with our DFT code for the band edges and the permittivity, and pydefect 0.10.1 for the correction", "known_error": "Levels of a 4f shell weren't checked against measurement, but in r²SCAN Eu's lay 1.1 and 2.9 eV nearer the valence band, in two crystals, than an empirical model of spectra puts them; formation energies were 0.5 eV off for Schottky and Frenkel pairs, nearly all in halides, and a like calculation of neutral oxygen vacancies was 0.8 eV off."}, "notes": ["Where Eu has a partly filled d or f shell, its levels are less sure, since r²SCAN misplaces such a shell. Spin–orbit coupling is left out, though it is strong in the f shell of Eu."], "caution": "Some of these results are doubtful; see the notes after them.", "structure": {"cell": {"a": 5.675, "b": 5.665, "c": 8.167, "alpha": 72.41, "beta": 86.84, "gamma": 85.68}, "sites": [["Bi", "2i", 0.2508, 0.4685, 0.6642], ["Bi", "2i", 0.2617, 0.085, 0.346], ["V", "2i", 0.2283, 0.7528, 0.0264], ["O", "1a", 0, 0, 0], ["O", "2i", 0.0168, 0.7629, 0.4939], ["O", "2i", 0.1142, 0.4876, 0.1516], ["O", "2i", 0.3386, 0.7291, 0.8324], ["O", "2i", 0.4376, 0.8053, 0.1438], ["O", "2i", 0.4877, 0.2574, 0.4879]], "relaxed_in": "r²SCAN", "starting_structure": "a calculated one from the Alexandria database"}, "values": {"host_band_gap_eV": 3.3, "stable_charges": [0, -1], "transition_levels": [{"charges": "0/-1", "above_valence_band_eV": 2.22, "below_conduction_band_eV": 1.08}], "formation_energy_with_fermi_level_at_valence_band_top_eV": {"0": 0.21, "-1": 2.43}, "formation_energy_with_fermi_level_in_mid_gap_eV": 0.21, "growth_for_these_energies": {"favours_the_defect": "most", "chemical_potentials_from_elements_at_0_K_eV": {"Eu": -6.79, "Bi": -1.6}, "in_equilibrium_with": ["solid BiVO₄ from the Materials Project", "solid EuVO₄ from the Materials Project"]}, "unpaired_electrons": {"0": 6, "-1": 7}, "capture_of_a_carrier": {"charge_before": -1, "captures": "hole", "zero_phonon_line_eV": 2.22, "relaxation_energy_eV": 0.51, "mean_phonon_energy_meV": 55, "huang_rhys_factor": 9.3, "classical_barrier_to_nonradiative_capture_eV": 1.42, "emission_peak_if_radiative_eV": 1.71, "emission_width_at_300_K_eV": 0.45}}, "ground_state": {"method": "r²SCAN", "program": "our DFT code", "energy_above_hull_meV_per_atom": 11, "magnetic_order": "none"}, "notes_on_the_results": {"notes": ["Charges from +2 to −2 were calculated, in a supercell of 68 atoms whose images lie 10.1 Å apart. There, at one mean-value k-point, away from Γ, VASP relaxed 18 defect structures with PBEsol, and then, with r²SCAN, the best at each charge that the defect held. A relaxation stops, often at its first step in the second functional, once it is predicted to gain under 4 meV more in the first or 8 meV in the second, and that gain is counted. One that runs out of steps may have up to 50 meV left. The size correction (after Kumagai and Oba) uses a static permittivity of 26 to 53 by axis. Of two sites it is on the one that is lowest at a charge of 0, by 0.06 eV in PBEsol. Its other charges were started only there, and on another site its levels may differ.", "Aligned by the mean electrostatic potential, HSE06's valence-band top lies 0.46 eV below r²SCAN's, and its conduction-band bottom 0.39 eV above r²SCAN's, whose gap is 2.45 eV with the supercell's settings. These values leave out spin–orbit coupling, which narrows the ground state's gap by 0.08 eV. Unless it is said below, a deep level stays put while those edges move, so its depth changes by that edge's shift.", "At a charge of 0, with six unpaired electrons and 97% of the atoms' spin on one Eu, it has 7 O at 2.33 to 2.51 Å, where Bi had 7 O at 2.22 to 2.69 Å. At a charge of −1, with seven unpaired electrons and 91% of the atoms' spin on one Eu, it has 7 O at 2.41 to 2.55 Å, where Bi had 7 O at 2.22 to 2.69 Å.", "At a charge of −1 the defect can capture a hole from the valence-band top, which frees 2.22 eV. The atoms then move, by 2.1 amu^½ Å in mass-weighted distance, and give 0.51 eV to phonons, so the emission peaks at 1.71 eV. Of that relaxation, 0.26 eV is the correction for the cell's size, mostly for the ions' polarisation beyond it. The motion and its forces are only those within the cell. By the forces that set off that motion, the phonons' mean energy is 55 meV, and so the Huang–Rhys factor is 9.3. That makes the band 0.40 eV wide at half its height in the cold, and 0.45 eV at 300 K. The two states' parabolas cross 1.4 eV up, which is the classical barrier to capture without light. Any error in HSE06's gap passes into these energies. Stiff modes rule the phonons' mean energy, so the Huang–Rhys factor is a lower bound. This isn't the light of a transition within Eu's own d or f shells, which wasn't calculated. The hole is taken from its band's edge, though by this method it first traps itself in this crystal, by 0.36 eV, which would lower the zero-phonon line by as much. In our tests in GaN, this method's emission peaks were 0.15 to 0.9 eV too low.", "O₂ is taken as no richer than at 1000 K and 1 bar, and all else is at 0 K. With the Fermi level less than 0.87 eV below the conduction-band bottom its energy is below zero, so it would form until it had pushed the Fermi level back.", "Each charge's spin was set by Hund's rule. An electron that might trap itself beside it wasn't sought. Only the nearest neighbours are listed, so longer bonds may be left out. In such a compound of Bi and V, HSE06's gap may be too wide as well as too narrow, and the levels' depths err with it. The edges' error also passes into the formation energies of charged states, and of those with a shallow or localised carrier.", "The remaining notes are on the crystal's structure and ground state.", "Such an estimate is often off by about 10 meV per atom. The estimate rests on a structure that a learned potential relaxed, and DFT didn't.", "Another structure of this formula, one from the Materials Project in space group P2_1/c, lies 5 meV per atom below the crystal.", "Without spin–orbit coupling, a wide gap in r²SCAN of an oxide of Bi is typically within about 10% of the measured edge of absorption."]}, "run_times": {"this_property": ["Our DFT code, r²SCAN single point (17 atoms, 48 k-points): 12 s on 4 vCPUs (AMD EPYC).", "Our DFT code, HSE06 single point with band energies (17 atoms, 48 k-points, bands at 2 k-points): 2.3 min on 16 vCPUs (AMD EPYC).", "Our DFT code, r²SCAN single point with band energies (17 atoms, 80 k-points, bands at 4 k-points): 10 s on 16 vCPUs (AMD EPYC).", "Our DFT code, r²SCAN DFPT Γ-point phonons, permittivity and Born charges with their ground state (17 atoms, 72 k-points, further k-points of its own for the field's response): 67 s on 16 vCPUs (AMD EPYC).", "Our DFT code, r²SCAN DFPT Γ-point phonons with their ground state (17 atoms, 280 k-points): 4.5 min on 16 vCPUs (AMD EPYC).", "pydefect, finite-size charge corrections, 19 runs: 2 to 3 s each on 4 vCPUs, summing to 43 s.", "Its runs, timed or not, include those on the perfect crystal, and any on an element, but not those behind its hull of competing phases."]}}